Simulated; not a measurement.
{"material": "amorphous Si₆₂Al₂₆Li₁₂ oxide", "nominal_atomic_percent": {"Al": 9.67, "Li": 4.46, "O": 62.83, "Si": 23.05}, "how_its_cells_were_made": "The learned potential PET-MAD-S 1.6 cooled 6 melts of about 100 atoms (starting temperature 4200 to 4500 K) at 120 K/ps, with its pressure corrected to DFT's, to 45% of their starting temperature, and then to 300 K in a few ps. VASP, in r²SCAN+rVV10 without spin, then relaxed each glass's atoms and volume at 0 K. Springs kept the hot anions from pairing. So fast a quench leaves more disorder than a real glass has, and the composition may really crystallise or unmix.", "cell": "Number 5 of 6. One cell's values scatter about the glass's.", "atoms_in_the_cell": {"Al": 10, "Li": 4, "O": 63, "Si": 23}, "structure": {"method": "A learned potential's quench, last relaxed in r²SCAN+rVV10 by our DFT code.", "cubic_cell_side_angstrom": 10.913, "positions_angstrom": {"Al": [[0.27, 5.04, 9.82], [9.79, 5.08, 7.23], [0.41, 10.01, 10.77], [6.56, 3.19, 1.28], [3.14, 4.6, 5.52], [6.83, 6.55, 3.72], [7.61, 8.75, 5.26], [7.7, 1.06, 8.19], [0.74, 7.87, 8.0], [2.37, 4.45, 0.64]], "Li": [[7.6, 6.01, 10.34], [10.37, 7.23, 5.28], [9.06, 1.02, 1.02], [3.73, 5.55, 3.37]], "O": [[10.61, 2.96, 10.45], [9.69, 10.59, 10.73], [0.79, 9.62, 4.1], [5.55, 2.5, 0.07], [2.09, 4.51, 9.76], [2.0, 2.89, 1.17], [7.68, 9.17, 0.74], [1.44, 1.39, 3.26], [10.72, 5.88, 3.46], [9.54, 9.65, 2.43], [5.74, 4.98, 7.03], [8.78, 8.38, 9.5], [6.91, 6.93, 5.48], [10.75, 5.31, 5.84], [4.66, 8.87, 9.25], [1.05, 5.71, 0.67], [10.48, 3.21, 4.27], [4.17, 3.3, 8.94], [0.6, 6.8, 9.45], [9.91, 0.6, 4.25], [5.09, 0.73, 9.21], [6.57, 2.66, 8.32], [2.93, 8.88, 5.5], [7.12, 6.78, 8.22], [9.13, 7.06, 1.62], [2.76, 4.51, 7.19], [5.34, 7.1, 0.17], [4.17, 5.99, 9.1], [4.85, 10.39, 6.98], [4.41, 3.82, 4.61], [9.22, 1.86, 8.37], [8.11, 5.45, 3.45], [0.55, 8.47, 0.62], [9.31, 8.88, 4.83], [9.34, 5.04, 10.2], [8.14, 2.71, 0.56], [6.53, 4.93, 0.85], [5.39, 6.32, 2.8], [6.34, 9.83, 4.9], [8.0, 8.85, 6.99], [8.27, 4.36, 7.24], [0.63, 9.62, 8.9], [7.44, 8.15, 3.25], [2.82, 7.6, 10.69], [9.73, 6.83, 7.67], [7.17, 0.68, 6.64], [5.15, 1.26, 4.96], [1.32, 10.8, 6.5], [7.5, 10.75, 9.41], [6.76, 3.16, 5.52], [1.38, 0.33, 0.61], [0.87, 1.45, 8.59], [6.19, 2.79, 2.92], [3.4, 6.32, 5.25], [9.74, 4.4, 1.7], [2.42, 7.45, 7.64], [2.87, 10.68, 8.65], [0.46, 8.39, 6.35], [1.87, 4.42, 4.33], [4.9, 7.56, 6.91], [10.48, 1.8, 1.93], [10.84, 4.05, 8.27], [3.82, 5.13, 1.26]], "Si": [[10.11, 9.92, 3.93], [3.37, 7.53, 6.32], [5.29, 2.3, 9.44], [6.13, 6.56, 6.92], [1.28, 7.21, 0.01], [0.31, 4.66, 4.46], [4.43, 10.33, 8.52], [8.37, 9.76, 10.29], [1.23, 1.57, 1.61], [4.23, 7.44, 9.91], [3.32, 4.64, 8.66], [5.89, 0.1, 5.86], [5.6, 2.74, 4.43], [1.4, 10.9, 8.11], [6.84, 3.75, 7.0], [8.44, 8.51, 2.02], [9.39, 5.72, 2.54], [1.42, 9.44, 5.58], [5.27, 5.87, 1.25], [8.42, 7.78, 8.05], [9.34, 3.74, 0.3], [10.58, 2.49, 8.84], [10.78, 1.79, 3.57]]}}, "density": {"method": "The volume that VASP's r²SCAN+rVV10 gave after the learned potential's quench.", "known_error": "It was 4% from the measured density (root mean square) in 45 oxide glasses and dense films.", "g_per_cm3": 2.49}, "thermal_conductivity": {"method": "Calculated by the harmonic theory of Allen and Feldman, in r²SCAN+rVV10 without spin, by our plane-wave PAW DFT code. That relaxed the cell's atoms again at its volume, to 0.003 eV/Å, and found its force constants by perturbation theory, at 500 eV and Γ. They were interpolated to 4×4×4 wavevectors, with the long-ranged forces of the Born charges. A mode's diffusivity sums its couplings to the others by the heat flux, and we gave that sum's delta function a Gaussian's standard deviation of 1.5 meV, which is four spacings of the lower half of the modes. The modes have Bose–Einstein statistics, and the structure is frozen at every temperature. Anharmonicity, the long free paths of sound waves, any electrons' heat and a film's interfaces are left out.", "known_error": "It usually reads low, and it failed its check on films. For about 55 bulk oxide glasses at room temperature, it gave a median 0.8 of the measured value, and 0.65 to 1.1 for eight in ten. About a quarter of those were measured as diffusivities, which we multiplied by our own heat capacities. For 19 oxide and nitride films the median was 0.8 too, but that range was 0.5 to 1.6, and it predicted the changes between one laboratory's films no better than assuming none. In–Zn and In–Ga–Zn oxides read 0.45 to 0.75, and no oxide of Hf or Zr could be checked. Other temperatures are nearly unchecked, and the cold values can be much lower still, as Si₃N₄'s was at 100 K.", "at_300_k_w_per_m_k": 1.02, "along_x_y_and_z_at_300_k_w_per_m_k": [0.971, 1.11, 0.988], "by_temperature_w_per_m_k": {"100 K": 0.48, "150 K": 0.686, "200 K": 0.833, "250 K": 0.941, "300 K": 1.02, "400 K": 1.13, "500 K": 1.2, "600 K": 1.24}}, "dielectric_response": {"method": "Perturbation theory in r²SCAN+rVV10 by our DFT code, on a shifted 2×2×2 mesh, with the ions' part from the harmonic modes at Γ. One soft mode can dominate that part in a cell.", "known_error": "These weren't themselves checked against measurements. In 356 oxide cells both constants were a median 2% above those of a method in VASP, whose static constant erred by about 25% against measured oxides. That one was 1.6 to 1.8 times too high for five of nine films with much La or Zr, and only 0.4 to 0.6 of the four highest measured constants, those of Nb₂O₅, SrTa₂O₆, LaLuO₃ and a bismuth borate.", "electronic_dielectric_constant": 2.35, "static_dielectric_constant": 5.62, "mean_born_charges_e": {"Al": 2.72, "Li": 1.09, "O": -1.65, "Si": 3.15}}, "run_times": ["r²SCAN+rVV10 relaxation, perturbation theory with a field and Allen–Feldman sums in our DFT code (100 atoms): 477 s on 16 vCPUs (Intel Xeon)."]}